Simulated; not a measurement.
{"formula": "FeSe2", "space_group": "Pa-3", "property": "point defect", "of": {"defect": "Br on Se's site"}, "method": {"name": "HSE06 supercell at one k-point, with the atoms held where r²SCAN left them after a search in PBEsol, and corrected for its size", "program": "VASP 6.6.1, with our DFT code for the band gap and the permittivities, our DFT code for the step to the valence-band top, and pydefect 0.10.1 for the correction", "known_error": "Twenty donors' levels were 0.13 eV from measured ones on average, but the eight deeper than 0.1 eV were 0.3 off and the worst 1.2. Any check of this hybrid's levels against measurement, here or in the notes, used r²SCAN's step from the supercell's highest filled level to the valence-band top. None was repeated with the hybrid's own step, which is used here. That step is calculated in our DFT code, and is taken to be the same in VASP."}, "notes": ["Charges from +1 to −1 were calculated, in a supercell of 48 atoms whose images lie 10.0 Å apart. There, at one mean-value k-point, away from Γ, VASP relaxed eleven defect structures with PBEsol, and then, with r²SCAN, the best at each charge that the defect held. A relaxation stops, often at its first step in the second functional, once it is predicted to gain under 4 meV more in the first or 8 meV in the second, and that gain is counted. One that runs out of steps may have up to 50 meV left. The size correction (after Kumagai and Oba) uses a static permittivity of 21, from our DFT code's perturbation theory with r²SCAN. That functional gives this crystal a direct gap of only 0.47 eV, so the permittivity is a rough one, from a coarse k-mesh that avoids the points of high symmetry.", "Only the nearest neighbours are listed, so longer bonds may be left out.", "HSE06 may make the gap of a non-magnetic compound of Fe far too wide, as it does pyrite's by over 1 eV, so levels may lie nearer one edge or both than is given.", "The remaining notes are on the crystal's structure and ground state.", "A real form can lie above another if it is made at high pressure or temperature. DFT can also misrank two forms, as r²SCAN puts rutile above anatase, and hcp Co above bcc."], "caution": "Some of these results are doubtful; see the notes after them.", "structure": {"cell": {"a": 5.771}, "sites": [["Fe", "4a", 0, 0, 0], ["Se", "8c", 0.3775, 0.3775, 0.3775]], "relaxed_in": "r²SCAN", "starting_structure": "a calculated one from the Materials Project"}, "values": {"host_band_gap_eV": 1.58, "stable_charges": [1, 0], "further_charges_may_be_stable": true, "transition_levels": [{"charges": "+1/0", "above_valence_band_eV": 1.36, "below_conduction_band_eV": 0.22}]}, "ground_state": {"method": "r²SCAN", "program": "our DFT code", "energy_above_hull_meV_per_atom": 52, "magnetic_order": "none"}, "notes_on_the_results": {"notes": ["VASP then ran HSE06 on two of the defect's structures and on the perfect cell, with the atoms held. Those are the states that were stable in r²SCAN or might become so, and the hybrid hasn't tested any other charge. The valence-band top is the perfect cell's highest level, moved by HSE06's own step from its k-point to the true top, and the gap of 1.6 eV is HSE06's by our DFT code. The step from the perfect cell's highest filled level to the valence-band top is 0.13 eV, by two HSE06 runs in our DFT code on r²SCAN's structures: the perfect supercell at its one k-point, and the crystal's own cell on a k-mesh. Having only one k-point shifts that level, usually downwards through the exact exchange, and counting the step from it cancels that error.", "As the Fermi level rises through the gap, the defect's charge goes from +1 to 0. (+1/0) lies 1.36 eV above the valence-band top and 0.22 eV below the conduction-band bottom. No negative state was found to be stable in the gap.", "Counting from the valence-band top, the study from r²SCAN's energies, in the same gap, has (+1/0) at 1.48 eV.", "At a charge of +1, it has 3 Fe at 2.42 Å and 1 Se at 2.64 Å, where Se had 3 Fe at 2.40 Å and 1 Se at 2.45 Å. At a charge of 0, with one unpaired electron and 32% of the atoms' spin on one Se, it has 3 Fe at 2.43 Å and 1 Se at 2.79 Å, where Se had 3 Fe at 2.40 Å and 1 Se at 2.45 Å.", "This method has missed carriers that trap themselves on low-spin Co in its oxides, so it may miss one on Fe here, and a level near a band edge may in truth be deeper. At a charge of −1 the extra electrons spread widely from each of the search's usual starting structures that settled in PBEsol, whose conduction band lies too low. So four distorted starting structures were relaxed again at a k-point where that band lies 0.35 eV higher. None gave a settled structure with those electrons localised in the gap. A DX centre isn't ruled out.", "The remaining notes are on the crystal's structure and ground state.", "Another structure of this formula, a measured one (COD 9017436) in space group Pnnm, lies 31 meV per atom below the crystal.", "In r²SCAN, a gap as narrow as this crystal's is often half the real one, or less."]}, "run_times": {"this_property": ["Our DFT code, r²SCAN single point (12 atoms, 54 k-points): 8 s on 4 vCPUs (Intel Xeon).", "Our DFT code, HSE06 single point with band energies (12 atoms, 5×5×5 k-mesh, bands at 1 k-point): 2.2 min on 16 vCPUs (Intel Xeon).", "Our DFT code, r²SCAN single point with band energies (12 atoms, 5×5×5 k-mesh, bands at 4 k-points): 4 s on 4 vCPUs (AMD EPYC).", "Our DFT code, r²SCAN DFPT permittivity and Born charges with their ground state (12 atoms, 54 k-points): 4.0 min on 4 vCPUs (AMD EPYC).", "Our DFT code, r²SCAN DFPT Γ-point phonons with their ground state (12 atoms, 54 k-points): 12 min on 16 vCPUs (Intel Xeon).", "pydefect, finite-size charge corrections, 13 runs: 1 to 3 s each on 4 vCPUs (AMD EPYC), summing to 28 s.", "Our DFT code, HSE06 single point of the perfect supercell for the step to the valence-band top (48 atoms, 1 k-point): 33 s on 16 vCPUs (Intel Xeon).", "Our DFT code, HSE06 single point with band edges for the step to the valence-band top (12 atoms, 125 k-points): 36 s on 16 vCPUs (Intel Xeon).", "Its runs, timed or not, include those on the perfect crystal, and the semilocal search for the defect's structures."]}}